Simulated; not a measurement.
{"formula": "MgPdIn2", "space_group": "Cmcm", "property": "relaxed structure and formation energy", "method": {"name": "r²SCAN", "program": "dft", "known_error": "On alloys and other crystals with few anions or none in our tests, it missed measured formation enthalpies by 0.05 eV per atom and volumes by 1.5% on average. Its competing phases and elements may have used any of our builds. Put on one zero, their energies agreed within 0.13 meV per atom in nine of ten, but about one magnetic run in fifty ended in another state."}, "notes": ["A learned potential took the relaxation's first steps, and DFT finished it. No distortion of lower symmetry was looked for, except any that an order of spins or orbitals brings, so the crystal may be unstable against one.", "The hull is built from a list of measured and predicted phases of these elements, in the same method. Most of those were relaxed by a learned potential and then loosely by DFT, which in a few left the potential's cell as it was.", "In our tests the cohesive energies of 22 transition metals missed by 0.4 eV per atom on average, and a compound carries its elements' errors in proportion.", "The states at the Fermi level are averaged over about 0.1 eV.", "The formation energy is relative to hcp Mg, fcc Pd (ferromagnetic in r²SCAN, unlike the real metal; the moments lower that metal by about 10 meV per Pd atom) and tetragonal In.", "Our list of phases has no other structure of this formula, so none was compared."], "structure": {"cell": {"a": 3.609, "b": 10.253, "c": 8.777}, "sites": [["Mg", "4c", 0, 0.0561, 0.25], ["Pd", "4c", 0, 0.7661, 0.25], ["In", "8f", 0, 0.3632, 0.0426]], "relaxed_in": "r²SCAN", "before_relaxation": {"source": "a guess, made by putting other elements into another crystal's structure, and relaxing or resizing it with learned potentials", "space_group": "Cmcm", "cell": {"a": 3.897, "b": 10.044, "c": 8.375}, "sites": [["Mg", "4c", 0, 0.061, 0.25], ["Pd", "4c", 0, 0.7718, 0.25], ["In", "8f", 0, 0.3625, 0.0488]]}}, "values": {"formation_energy_eV_per_atom": -0.437, "energy_above_hull_meV_per_atom": 0, "cohesive_energy_eV_per_atom": 3.09, "band_gap_eV": 0.0, "states_at_fermi_level_per_eV_per_atom": 0.29, "unenhanced_sommerfeld_coefficient_mJ_per_K2_per_mol_of_atoms": 0.69, "density_g_per_cm3": 7.37, "volume_Å3_per_atom": 20.3, "magnetic_order": "none", "dimensions_of_bonding": 3, "is_polar": false, "nearest_neighbours_Å": {"Pd–In": 2.75, "Mg–Pd": 2.81}, "neighbours": {"Mg": "3 Pd (2 at 2.81 and 1 at 2.97 Å) and 8 In (4 at 3.24 and 4 at 3.25 Å)", "Pd": "6 In (4 at 2.75 and 2 at 2.89 Å) and 3 Mg (2 at 2.81 and 1 at 2.97 Å)", "In": "3 Pd (2 at 2.75 and 1 at 2.89 Å), 3 In (1 at 2.90 and 2 at 3.03 Å) and 4 Mg (2 at 3.24 and 2 at 3.25 Å)"}, "shortest_distances_of_other_pairs_Å": {"Mg–Mg": 3.61, "Pd–Pd": 3.61}, "lowest_mixture_of_other_formulas": [{"formula": "Mg5Pd2In4", "space_group": "Pbam", "share_of_atoms": 0.507, "formation_energy_eV_per_atom": -0.38, "structure_is_from": "Alexandria"}, {"formula": "Pd3In7", "space_group": "Im-3m", "share_of_atoms": 0.395, "formation_energy_eV_per_atom": -0.458, "structure_is_from": "the Materials Project"}, {"formula": "MgPd2In2", "space_group": "P-3m1", "share_of_atoms": 0.099, "formation_energy_eV_per_atom": -0.617, "structure_is_from": "Alexandria"}], "energy_above_that_mixture_meV_per_atom": -3}, "notes_on_the_results": {"notes": ["No moments survive from a start with parallel spins."]}, "run_times": {"relaxation_and_ground_state": ["The learned potential PET-MAD, first guess at the structure, which DFT may not use (8 atoms): 19 s on 4 vCPUs (AMD EPYC).", "r²SCAN single point, 4 runs (8 atoms): from 9 s (192 k-points, light settings) to 16 s (600 k-points) on 4 vCPUs (AMD EPYC), summing to 49 s.", "r²SCAN relaxation, 2 runs (8 atoms, 8 steps): 12 s (240 k-points) and 21 s (600 k-points) on 16 vCPUs (AMD EPYC).", "r²SCAN single point with band energies (8 atoms, 288 k-points, bands at 238 k-points): 11 s on 16 vCPUs (AMD EPYC).", "Together these used 16 vCPU-minutes."]}}